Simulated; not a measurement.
{"material": "amorphous Ge₃₂Se₃₉Te₂₉", "nominal_atomic_percent": {"Ge": 32.0, "Se": 39.0, "Te": 29.0}, "how_its_cells_were_made": "A learned potential (a NEP) cooled 6 melts of about 100 atoms (starting temperature 1200 K) at 0.7 K/ps, under 0.3 GPa, and another, PET-MAD, annealed them. VASP, in r²SCAN+rVV10 without spin, then relaxed each glass's atoms and volume at 0 K. The melts were cooled under a load, which was chosen to bring six trial glasses near their measured densities. So fast a quench leaves more disorder than a real glass has, and the composition may really crystallise or unmix.", "cell": "Number 2 of 6. One cell's values scatter about the glass's.", "atoms_in_the_cell": {"Ge": 32, "Se": 39, "Te": 29}, "structure": {"method": "A learned potential's quench, last relaxed in r²SCAN+rVV10 by our DFT code.", "cubic_cell_side_angstrom": 14.737, "positions_angstrom": {"Ge": [[10.16, 0.68, 10.02], [10.87, 7.22, 0.09], [1.68, 11.32, 5.07], [4.2, 1.25, 8.26], [12.21, 1.44, 6.94], [1.65, 2.45, 13.53], [3.79, 7.9, 0.3], [1.55, 11.16, 1.33], [10.3, 0.22, 13.92], [8.52, 3.72, 10.43], [0.47, 13.9, 7.63], [9.5, 6.88, 3.43], [3.53, 11.29, 12.83], [11.55, 8.59, 8.04], [13.94, 7.45, 10.71], [0.22, 10.08, 8.31], [4.32, 5.98, 6.97], [5.46, 7.27, 3.55], [0.96, 5.88, 13.66], [7.3, 1.78, 0.9], [7.85, 9.98, 8.7], [6.44, 6.38, 9.2], [4.55, 3.54, 2.94], [11.47, 5.2, 6.04], [6.41, 10.58, 12.06], [9.22, 3.74, 12.92], [12.51, 3.68, 3.41], [0.65, 13.68, 13.6], [11.34, 4.67, 9.84], [9.6, 13.82, 2.55], [9.54, 10.66, 4.6], [3.45, 2.59, 6.29]], "Se": [[5.54, 12.09, 13.75], [7.9, 11.6, 10.47], [2.27, 13.03, 11.96], [2.26, 10.24, 7.1], [2.27, 9.68, 14.18], [3.89, 11.85, 4.34], [6.46, 4.92, 11.05], [14.52, 3.88, 14.1], [14.09, 7.57, 13.11], [10.95, 3.42, 7.55], [11.41, 13.92, 1.01], [4.93, 1.76, 1.34], [8.17, 7.9, 9.8], [8.49, 1.2, 2.91], [11.48, 8.19, 3.49], [10.19, 6.77, 7.3], [11.65, 2.35, 10.77], [4.2, 2.31, 10.3], [10.55, 14.62, 7.79], [5.78, 5.4, 2.1], [3.65, 7.21, 5.03], [14.38, 11.98, 0.18], [1.94, 1.68, 4.67], [10.06, 4.58, 4.17], [12.28, 1.45, 4.6], [11.95, 8.75, 10.38], [2.56, 5.38, 12.0], [14.33, 1.37, 8.07], [7.38, 3.86, 14.48], [4.34, 10.09, 10.97], [13.61, 5.11, 5.19], [8.84, 6.66, 1.19], [4.35, 7.43, 8.87], [5.48, 2.97, 5.04], [2.47, 4.55, 7.23], [6.51, 5.08, 7.2], [1.09, 8.79, 10.12], [1.93, 6.56, 1.05], [4.86, 9.05, 2.09]], "Te": [[1.96, 3.73, 3.14], [14.02, 5.16, 9.62], [11.48, 9.78, 14.55], [9.25, 11.31, 14.29], [7.45, 1.13, 10.37], [13.77, 0.28, 12.12], [1.45, 0.65, 0.67], [7.72, 14.7, 13.85], [11.03, 2.6, 14.4], [10.68, 13.5, 11.74], [12.75, 6.67, 1.85], [3.83, 3.82, 13.66], [13.96, 12.28, 9.26], [5.31, 6.96, 13.11], [13.66, 8.64, 6.61], [14.68, 13.22, 5.16], [7.63, 8.0, 4.84], [5.94, 10.32, 6.94], [0.71, 9.67, 3.25], [3.04, 13.65, 8.13], [1.4, 1.52, 11.11], [10.87, 13.05, 4.64], [8.08, 11.7, 2.07], [10.41, 6.08, 12.53], [6.75, 0.83, 7.69], [7.59, 12.2, 5.71], [7.33, 8.68, 13.61], [10.13, 10.75, 7.55], [3.16, 13.04, 2.2]]}}, "density": {"method": "The volume that VASP's r²SCAN+rVV10 gave after the learned potential's quench.", "known_error": "It was about 4% under the measured density in 32 chalcogenide glasses and films.", "g_per_cm3": 4.72}, "thermal_conductivity": {"method": "Calculated by the harmonic theory of Allen and Feldman, in r²SCAN+rVV10 without spin, by our plane-wave PAW DFT code. That relaxed the cell's atoms again at its volume, to 0.003 eV/Å, and found its force constants by perturbation theory, at 300 eV and Γ. They were interpolated to 4×4×4 wavevectors, with the long-ranged forces of the Born charges. A mode's diffusivity sums its couplings to the others by the heat flux, and we gave that sum's delta function a Gaussian's standard deviation of 0.35 meV, which is four spacings of the lower half of the modes. The modes have Bose–Einstein statistics, and the structure is frozen at every temperature. Anharmonicity, the long free paths of sound waves, any electrons' heat and a film's interfaces are left out.", "known_error": "It usually reads low, and it failed its check on changes. For about 35 chalcogenide glasses and films at room temperature, it gave a median of about 0.75 of the measured value, and 0.6 to 1.15 for eight in ten. Most bulk selenides read about 0.7, as did Ge₂Sb₂Te₅, the best-measured film, while one laboratory's films and two Te-rich glasses mostly read high. It followed the changes among bulk Ge–Ga–Se glasses, but among like tellurides it did worse than assuming none. Other temperatures are unchecked, and many such glasses soften or crystallise below 600 K.", "at_300_k_w_per_m_k": 0.138, "along_x_y_and_z_at_300_k_w_per_m_k": [0.109, 0.152, 0.152], "by_temperature_w_per_m_k": {"100 K": 0.126, "150 K": 0.132, "200 K": 0.135, "250 K": 0.137, "300 K": 0.138, "400 K": 0.139, "500 K": 0.139, "600 K": 0.139}}, "dielectric_response": {"method": "Perturbation theory in r²SCAN+rVV10 by our DFT code, on one shifted k-point, with the ions' part from the harmonic modes at Γ. One soft mode can dominate that part in a cell.", "known_error": "These weren't checked against measurements, and defect levels in a quenched cell's gap can inflate them. In 99 chalcogenide cells the electronic constant was a median 6% above that of a method in VASP, and the static one 9%. In this cell, the program warned that the k-points may be too few for this response.", "electronic_dielectric_constant": 9.31, "static_dielectric_constant": 16.4, "mean_born_charges_e": {"Ge": 2.33, "Se": -1.54, "Te": -0.5}}, "run_times": ["r²SCAN+rVV10 relaxation, perturbation theory with a field and Allen–Feldman sums in our DFT code (100 atoms): 1,473 s on 16 vCPUs (AMD EPYC)."]}